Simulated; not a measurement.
{"what": "One Ar atom of 50 eV hits amorphous SiO₂ with 4.1 Si–CH₃ per nm², along the normal, as an ion from a plasma would", "aimed_at": "a point 0.1 Å from the highest Si atom", "series": "Other records change one of the energy, the projectile, the angle, the aim and the surface.", "method": "Born–Oppenheimer dynamics on r²SCAN forces from plane-wave PAW DFT in VASP, at a cutoff of 400 eV, with the PAW files O_GW_new, Si_GW, H_GW, C_GW_new and Ar_GW, the Γ point, Gaussian smearing of 0.08 eV and no dipole correction. Our script moved the atoms by velocity Verlet, with a varying time step. The slab was relaxed in r²SCAN, to forces of 0.09 eV/Å, and starts at rest, with no thermal or zero-point motion. The Ar arrives as a neutral atom with 50 eV far from the surface, and stands for an ion that has been neutralised on its way in. The atoms at the slab's back are on weak springs, with friction and a mass of at least 16 daltons, so that they take up the shock as a deep solid would. Atoms over 6.8 Å to the side of the first contact have a weaker friction, which takes up what would have spread sideways, unless the projectile has touched them or they're off their sites. Spin-polarised states are tried as atoms come loose. They're also tried every 70 steps while a bond is broken. From 83 fs on, up to 32 more trials come every four steps while a recoil of B, C, N, O, S, Se, Mo or W that has been torn from its bonds has no moment, or has come back with a high spin (when a lower one is tried), and up to 20 of them every ten steps while a bond is broken and there's no spin. A torn recoil counts as loose. If a trial's state is lower, and the atom or group that gains the moment is loose, that gets the difference back as motion, having been pulled back by too high a state. Otherwise the difference is lost. Whatever comes clear of the slab is taken out of the cell, and its energy is corrected for the rest of its way by calculating it and the slab apart. The run ends 60 fs after the last atom had 1 eV or was on its way out, or at a limit of time or steps. It goes on for up to 510 fs after the hardest collision while a halogen, or a projectile heavier than He, is driven in and most of the energy is potential, since it may then rebound. If a bond has changed, an atom other than H is over 2 Å from its place, or the slab has gained or lost an atom, it's then relaxed with its back held, which is a sudden quench.", "surface": "The slab was cut from a glass that the learned potential PET-MAD-S 1.6 quenched from the melt, and that r²SCAN+rVV10 relaxed to zero stress. Its lower part is held, and the cut bonds there are capped with H or OH. That potential chose which silanols to condense, and annealed the top, and r²SCAN+rVV10 then chose among several forms. CH₃ took the place of every silanol's OH, and one Si bears two. This is one patch of 1.5 nm² of one glass, whose sites differ from each other and from other patches'. It has strained small rings, and hollows about 5 Å deep. Its CH₃ are crowded, so taking one off can also release strain. For this impact it was repeated sideways, to 2 times the area. The cell is Si₅₈C₁₂O₁₀₈H₄₈, over 290 Å², and 11.3 Å thick. Here only 38 atoms count as its back, and the rest are free.", "known_errors": "This is one trajectory, and no yield or mean. The first collision changes smoothly with the aim and the energy, but what leaves and what damage stays can change wholly with a shift of a few tenths of an Å, as a real surface's vibrations would bring. The surface is undamaged, where one under a plasma is soon disordered. The electrons stay in their ground state, so an ion's neutralisation energy and any heating of the electrons are left out. Along the part of its path that lies no more than 1 Å outside the slab, Lindhard and Scharff's formula puts the projectile's loss to them at 1.2 eV (2% of its energy), which is only a rough guide for so slow an atom, and ignores the slab's gap, which should lessen it. The usual cells' sizes and frictions were tested with the learned potential NEP89 and a ZBL repulsion, on 780 impacts of Ar at 25 to 75 eV on 13 surfaces, against cells of about 800 to 1,500 atoms, which for the amorphous ones were wider but no deeper. The projectile's fate was the same in 97%, and the energy that it kept differed by a mean 0.4% of the impact's. Where either cell lost an atom off its top, both lost as many in about 70%. The counts of broken bonds differed by 28% of their mean. This sort of impact hasn't been checked against measurements.", "depths": "Depths count down from the host's top, which is the highest atom of its own elements in the slab at rest, outside any loose molecule, and are negative above that. Bonds are judged by distance.", "first_atoms_near_the_line_of_flight_in_r²SCAN": [{"atom": "H", "depth_Å": -1.7, "off_the_line_by_Å": 1.28, "bonded_to": "1 C", "its_shortest_bond_Å": 1.1, "Bader_charge_e": 0.07}, {"atom": "C", "depth_Å": -0.78, "off_the_line_by_Å": 1.4, "bonded_to": "1 Si and 3 H", "its_shortest_bond_Å": 1.09, "Bader_charge_e": -0.89}, {"atom": "H", "depth_Å": -1.06, "off_the_line_by_Å": 1.84, "bonded_to": "1 C", "its_shortest_bond_Å": 1.1, "Bader_charge_e": 0.05}, {"atom": "Si", "depth_Å": 0.43, "off_the_line_by_Å": 0.1, "bonded_to": "1 C and 3 O", "its_shortest_bond_Å": 1.63, "Bader_charge_e": 3.09}], "the_hardest_collision": {"about": "The step with the greatest force on the projectile, before anything had left. Its potential energy counts from the slab at rest and the projectile far away, and is a single point in each method on r²SCAN's structures.", "fs": 26.9, "depth_Å": -0.76, "nearest_atom": "Si", "distance_Å": 1.41, "r²SCAN_force_eV_per_Å": 70.2, "the_projectile's_kinetic_energy_eV": 9.66, "potential_energy_eV": {"r²SCAN": 24.24, "r²SCAN+rVV10": 24.09, "PBEsol": 23.42, "RPBE": 24.93}, "the_methods'_spread": "1.51 eV, which is 3% of the impact's energy"}, "starting_structure": {"about": "36 atoms at and beneath the first contact, relaxed in r²SCAN. All places are in Cartesian Å, with x and y from the aim, and z from the host's top. The line of flight crosses x = y = 0 at z = -0.43.", "cell": [[11.864, 12.041, 0.0], [-12.232, 12.041, 0.0], [0.0, 0.0, 25.3]], "r²SCAN_gap_on_these_k-points_eV": 6.16, "atoms": ["H -0.06 -1.28 1.70", "H -4.06 -0.67 1.36", "H -3.61 -3.10 1.21", "H 1.56 -0.99 1.06", "H -0.23 -4.85 1.04", "C 0.54 -1.29 0.78", "H 0.58 -2.31 0.40", "H -1.70 -2.71 0.37", "C -4.31 -0.54 0.30", "H -4.68 0.48 0.18", "H -5.13 -1.22 0.05", "O 0.73 1.33 0.00", "O -1.69 0.29 -0.42", "Si -0.09 -0.03 -0.43", "O 2.87 2.91 -0.53", "C -1.95 -2.43 -0.66", "H -3.12 3.70 -0.72", "H -4.33 2.42 -0.72", "Si -2.85 -0.83 -0.80", "Si 1.79 1.86 -1.09", "H -2.51 -3.22 -1.13", "H -1.03 -2.36 -1.23", "O -1.03 4.52 -1.58", "O 2.57 0.53 -1.67", "O 0.27 -0.42 -2.02", "O -0.70 -4.89 -2.05", "O 0.93 2.65 -2.21", "O -3.37 -0.74 -2.36", "Si 0.03 3.92 -2.67", "Si 1.76 -0.48 -2.69", "O 2.26 -2.04 -2.81", "Si -3.77 0.37 -3.44", "O -2.43 1.27 -3.67", "O 0.29 -3.42 -3.87", "O -0.71 3.33 -3.98", "O 1.94 0.21 -4.17"]}, "run_times": ["r²SCAN relaxation in VASP, 2 runs (226 atoms): 3,784 to 5,189 s each on 32 vCPUs (AMD EPYC).", "single points of a free atom or molecule in VASP, in several spin states (r²SCAN), 2 runs (1 to 4 atoms): 32 to 54 s each on 16 vCPUs (AMD EPYC, Intel Xeon).", "a leg of a r²SCAN trajectory in VASP, 18 runs (227 atoms): 3,580 to 39,709 s each on 32 vCPUs (AMD EPYC, Intel Xeon).", "single points in VASP (r²SCAN, r²SCAN+rVV10, PBEsol, RPBE), 2 runs (226 to 227 atoms): 874 to 1,049 s each on 32 vCPUs (AMD EPYC, Intel Xeon).", "single points of a free atom or molecule in VASP, in several spin states (r²SCAN, r²SCAN+rVV10, PBEsol, RPBE) (1 atoms): 54 s on 16 vCPUs (AMD EPYC).", "r²SCAN single point in VASP, with Bader's charges by critic2 (226 atoms): 591 s on 32 vCPUs (Intel Xeon)."]}